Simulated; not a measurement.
{"formula": "TiSn2O4", "space_group": "P4_2/mbc", "property": "relaxed structure and formation energy", "method": {"name": "r²SCAN", "program": "dft", "known_error": "On oxides and halides in our tests, it missed measured formation enthalpies by 0.07 eV per atom and volumes by 1% on average. Its competing phases and elements may have used one too. Put on one zero, their energies agreed within 0.13 meV per atom in nine of ten, but about one magnetic run in fifty ended in another state."}, "notes": ["A learned potential took the relaxation's first steps, and DFT finished it. No distortion of lower symmetry was looked for, except any that an order of spins or orbitals brings, so the crystal may be unstable against one.", "The values with spin–orbit coupling rest on a further run, with no atom moved. All the others leave it out.", "The hull is built from a list of measured and predicted phases of these elements, in the same method. Most of those were relaxed by a learned potential and then loosely by DFT, which in a few left the potential's cell as it was.", "In our tests the cohesive energies of 22 transition metals missed by 0.4 eV per atom on average, and a compound carries its elements' errors in proportion.", "A label such as O1 counts that element's sites, in the structure's order.", "The formation energy is relative to ω-Ti (lower in r²SCAN than its usual form), grey Sn and O₂ molecules.", "Our list of phases has no other structure of this formula, so none was compared.", "The gap in r²SCAN is typically 20 to 30% too narrow, by our tests."], "structure": {"cell": {"a": 8.535, "c": 5.922}, "sites": [["Ti", "4d", 0, 0.5, 0.25], ["Sn", "8h", 0.148, 0.1633, 0], ["O", "8g", 0.3366, 0.8366, 0.25], ["O", "8h", 0.0979, 0.6191, 0]], "relaxed_in": "r²SCAN", "before_relaxation": {"source": "a calculated one from the Materials Project", "space_group": "P4_2/mbc", "cell": {"a": 8.533, "c": 5.93}, "sites": [["Ti", "4d", 0, 0.5, 0.25], ["Sn", "8h", 0.1475, 0.1628, 0], ["O", "8g", 0.3364, 0.8364, 0.25], ["O", "8h", 0.0977, 0.6198, 0]]}}, "values": {"formation_energy_eV_per_atom": -2.204, "energy_above_hull_meV_per_atom": 23, "cohesive_energy_eV_per_atom": 5.43, "band_gap_eV": 1.23, "gap_is_direct": false, "least_direct_gap_eV": 1.28, "density_g_per_cm3": 5.38, "volume_Å3_per_atom": 15.41, "magnetic_order": "none", "formation_energy_with_spin_orbit_eV_per_atom": -2.197, "band_gap_with_spin_orbit_eV": 1.22, "least_direct_gap_with_spin_orbit_eV": 1.26, "dimensions_of_bonding": 3, "is_polar": false, "nearest_neighbours_Å": {"Ti–O": 1.97, "Sn–O": 2.1}, "neighbours": {"Ti": "6 O (2 at 1.97 and 4 at 1.98 Å) [TiO₆ octahedron, angles 83 to 97°]", "Sn": "4 O (2 at 2.10, 1 at 2.20 and 1 at 2.80 Å) [SnO₃ trigonal pyramid]", "O1": "1 Ti at 1.97 Å and 2 Sn at 2.10 Å", "O2": "2 Ti at 1.98 Å (97° apart) and 2 Sn at 2.20 and 2.80 Å"}, "shortest_distances_of_other_pairs_Å": {"Ti–Ti": 2.96, "Ti–Sn": 3.47, "Sn–Sn": 3.74}, "lowest_mixture_of_other_formulas": [{"formula": "SnO2", "space_group": "P4_2/mnm", "share_of_atoms": 0.429, "formation_energy_eV_per_atom": -1.869, "structure_is_from": "the Materials Project"}, {"formula": "TiO2", "space_group": "I4_1/amd", "share_of_atoms": 0.429, "formation_energy_eV_per_atom": -3.326, "structure_is_from": "the Materials Project"}, {"formula": "Sn", "share_of_atoms": 0.143}], "energy_above_that_mixture_meV_per_atom": 23}, "measured": ["The measured optical gap is about 1.5 eV, the onset of the photovoltage, at an unstated temperature, by surface photovoltage spectroscopy, on a powder, taken here to be of the form with space group P4_2/mbc (Boltersdorf et al., Chemistry of Materials, 2016)."], "notes_on_the_results": {"notes": ["Through its 6 O, Ti shares edges with 2 Ti and 4 Sn, and corners with 4 Sn. Through its 4 O, Sn shares edges with 2 Ti, and corners with 2 Ti and 4 Sn (Sn–O–Sn 126 to 129°).", "The TiO₂ in the mixture lies 14 meV per atom below its usual form, which is in space group P4_2/mnm (COD 9001681).", "The relaxed crystal is itself among the listed phases, one from the Materials Project, and the Materials Project or the COD lists a sample in its space group.", "No lower state came from starting with parallel or opposed spins.", "The band gap is indirect, from a point near k = (0.3, 0, 0) to Γ. At their nearest, the two edges' k-points lie 0.22 Å⁻¹ apart. The least direct gap lies at Γ. Here k is in the reciprocal axes of the conventional cell."]}, "run_times": {"relaxation_and_ground_state": ["r²SCAN single point, 5 runs (28 atoms): from 7 s (16 k-points, light settings) to 34 s (90 k-points) on 4 vCPUs, summing to 82 s.", "r²SCAN relaxation (28 atoms, 24 k-points, 5 steps): 42 s on 4 vCPUs (Intel Xeon Platinum 8488C).", "r²SCAN single point with band energies, 2 runs (28 atoms, 24 k-points): 27 s (bands at 59 k-points) and 85 s (bands at 28 k-points) on 4 vCPUs (AMD EPYC).", "r²SCAN+SOC single point with band energies (28 atoms, 16 k-points, bands at 12 k-points): 3 s on one H100 GPU.", "r²SCAN+SOC single point with band energies (28 atoms, 16 k-points, bands at 12 k-points): 59 s on 16 vCPUs (Intel Xeon).", "Together these used 31 vCPU-minutes and 3 s of an H100."]}}